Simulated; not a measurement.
{"material": "amorphous SiO₂/largely crystalline HfO₂ with an oxide layer of Sm, at 3.6×10¹⁴ cations/cm²", "family": "thinner and thicker dipole layers between amorphous silica and largely crystalline hafnia", "design": {"dopant": "Sm", "codopant": null, "share": 50, "cations": 4}, "added_cations_1e14_per_cm2": {"Sm": 3.63}, "method": "Learned potentials made this structure. NEP89 quenched the two films, and PET-MAD relaxed them, and then, with every mass set to 25 u, melted the middle of the stack at 5000 K, held it at 3200 K for 4.5 ps, cooled it to 1400 K in 9 ps and then to 100 K, and relaxed it. r²SCAN in our DFT code at 500 eV (PAW, Γ point, dipole correction) then relaxed it for up to 12 steps, towards 0.12 eV/Å. Atoms tagged 0 stayed where the potentials put them, and those tagged 2 moved as one body. The undoped stacks' and crystalline oxides' values were calculated beforehand in our DFT code, with the same PAW files. A threshold shift is the vacuum step of a blank, which is the same stack with a layer of HfO₂, less this stack's. The learned potential is poor for open 4f shells, so it melted Y in place of Sm, and only the DFT relaxation tells the two apart. There Sm is trivalent, with its 4f electrons held in the core, so their levels are left out of the gap. The blank's layer has as many cations as this one. What HSE06 adds to the blank is taken from a blank with eight. No cell was tested for whether bonds still join the silica to the hafnia.", "check_against_measurements": "At this dose the method failed its check. With La, Al and Y, mean shifts from the blank were 0.165 V off, where predicting no shift gives 0.166, though the three came out in the measured order. From the stack with no layer, which wasn't the check's zero, they were 0.05 V off. The measured values were interpolated or scaled from other doses, and the other elements and quantities are unchecked at this one. No measured shift was compared for Sm.", "limits": "There is no silicon channel, gate metal or fixed charge, and the layer was put at the interface by hand. The potentials have no explicit long-range electrostatics. PET-MAD's energies favour large dipoles more than r²SCAN's do, so it probably exaggerates differences between layers. The slab's free faces can set its gap. The melt's height is fixed by an assumed volume for each oxide, which the added thickness mostly repeats.", "note": "This is one small glass. Its step scatters from glass to glass by 0.6 to 1.2 V, depending on the layer, so only the mean of many is a prediction. A state's shares are as our DFT code divides it among the atoms, and another division would give other shares.", "caution": "Some of these results are doubtful; see the notes after them.", "zero_of_the_shifts": "The blank only adds HfO₂ to HfO₂, which should shift nothing, yet its vacuum step lies 0.21 ± 0.05 V from that of the stack with no layer, for an unknown cause. So the zero of these shifts is unsure by about that much, and those from the blank were mostly more negative than the measured ones.", "threshold_shift_of_all_cells_V": {"mean": -0.344, "standard_error": 0.074, "cells": 128, "mean_from_the_stack_with_no_layer": -0.13}, "r2SCAN": {"vacuum_step_hafnia_less_silica_eV": -0.846, "slab_gap_eV": 4.378, "highest_filled_state_shares": {"O": 0.95, "Si": 0.0, "Hf": 0.05, "Sm": 0.0}, "lowest_empty_state_shares": {"O": 0.45, "Si": 0.01, "Hf": 0.5, "Sm": 0.04}, "threshold_shift_V": -0.528, "largest_force_left_eV_per_angstrom": 0.115, "dopants": {"Sm": {"effective_coordination_number": 5.12, "oxygen_bond_angstrom": 2.335, "share_of_its_oxygens_on_Si": 0.41, "share_of_its_oxygens_on_Hf": 0.65}}, "Si_O_Si_bridges": 45, "oxygens_on_one_Si": 6, "O_O_bonds": 0}, "structure_from_the_learned_potentials": {"cell_angstrom": [10.5, 10.5, 28.0], "elements": "O O O O Si O Si O O O O O Si O O Si Si Si O Si Si O O O Si O Si O O Si O O O Si O O O O O Si Si O O Si O O O O O Si Si O O O O O O Si Si O Si O O O Si Si O O Si O O Si O Hf Hf O O O O O O O O O O O O Hf O O Hf Hf O O O Hf Hf O O Hf O Hf Hf O Hf Hf Hf Hf O O Hf O Hf O O O O O O O O O O Hf O O O O Hf Hf Hf Hf O O O O Hf O Hf O O Hf O O Sm Sm O O Sm O Sm O O O", "tags": "0100111100100001010001101111000100100000111011001000101111110001101011012121122222111221122212221112111211211122221211112111212221121222222121111111111111", "positions_angstrom": [[7.958, 3.794, 7.68], [6.209, 8.548, 10.058], [5.118, 6.359, 5.38], [9.864, 5.05, 6.129], [2.853, 9.768, 9.571], [0.674, 2.878, 9.715], [3.484, 3.751, 11.328], [7.162, 9.846, 12.136], [9.252, 0.925, 7.832], [0.346, 1.408, 5.698], [5.029, 4.357, 11.539], [6.62, 9.999, 7.694], [1.799, 3.466, 8.643], [5.679, 4.941, 7.469], [5.818, 0.955, 5.521], [1.138, 8.399, 11.642], [1.825, 1.175, 6.376], [6.182, 8.628, 11.686], [1.164, 7.209, 6.587], [4.845, 2.131, 6.072], [5.746, 4.946, 5.836], [6.561, 3.461, 9.715], [6.613, 2.096, 11.967], [1.703, 10.051, 6.382], [0.955, 1.407, 10.34], [4.796, 8.935, 12.367], [8.085, 6.197, 11.863], [7.489, 4.654, 11.929], [5.318, 7.782, 7.71], [0.31, 5.913, 7.161], [3.46, 8.271, 6.035], [3.569, 2.412, 12.197], [8.858, 8.914, 8.861], [5.643, 9.071, 8.643], [2.493, 8.994, 10.96], [2.117, 8.838, 8.46], [7.311, 4.863, 5.371], [4.976, 3.59, 5.32], [1.847, 2.175, 7.664], [2.095, 8.552, 6.862], [9.487, 7.515, 9.458], [0.304, 9.514, 12.483], [7.84, 0.696, 10.044], [9.296, 1.217, 6.202], [9.161, 6.189, 13.041], [3.081, 3.704, 9.683], [4.357, 10.012, 8.961], [9.771, 6.56, 8.186], [8.466, 6.641, 10.37], [6.4, 3.652, 8.153], [5.002, 7.804, 6.11], [8.697, 2.614, 5.626], [0.239, 7.781, 10.443], [8.28, 0.032, 5.653], [10.374, 0.246, 9.983], [8.98, 1.07, 12.48], [2.599, 4.992, 11.933], [9.017, 0.028, 9.134], [7.641, 0.804, 11.654], [1.568, 7.268, 12.724], [6.719, 10.214, 6.057], [3.318, 1.574, 5.798], [5.481, 2.404, 7.582], [0.936, 1.533, 11.945], [10.486, 0.577, 12.849], [8.514, 4.124, 6.184], [2.344, 0.778, 9.799], [6.064, 8.851, 5.432], [6.43, 3.605, 11.285], [6.776, 7.152, 12.236], [1.253, 4.799, 7.893], [2.497, 6.009, 13.194], [6.203, 2.454, 20.856], [8.375, 1.307, 18.509], [7.668, 2.451, 22.249], [9.402, 2.494, 17.336], [1.441, 2.869, 15.901], [0.95, 5.954, 20.86], [0.95, 9.458, 20.856], [0.953, 2.457, 20.866], [8.926, 9.467, 20.659], [3.714, 7.708, 22.615], [4.855, 9.129, 16.818], [7.548, 7.337, 17.698], [0.443, 9.674, 16.42], [6.52, 4.2, 22.678], [3.677, 9.468, 20.66], [1.564, 0.74, 15.808], [4.896, 0.664, 19.02], [3.712, 4.206, 22.626], [5.09, 7.702, 21.15], [7.672, 5.951, 22.248], [9.54, 5.063, 16.622], [1.275, 7.707, 22.668], [8.928, 2.455, 20.667], [5.084, 0.704, 21.148], [4.55, 2.55, 18.324], [5.941, 0.065, 14.853], [10.261, 0.572, 19.026], [10.334, 0.707, 21.151], [4.134, 2.49, 16.381], [6.7, 9.307, 16.173], [3.9, 9.42, 18.504], [6.525, 7.702, 22.674], [6.024, 6.029, 17.928], [7.804, 3.738, 16.617], [7.672, 9.456, 22.245], [0.679, 3.73, 17.637], [8.221, 3.635, 14.704], [6.422, 5.143, 16.15], [2.422, 5.954, 22.245], [6.2, 9.453, 20.86], [2.421, 2.455, 22.254], [8.96, 4.206, 22.622], [5.019, 4.41, 19.011], [1.268, 0.704, 22.678], [2.658, 3.596, 18.232], [6.712, 2.372, 17.759], [10.222, 7.73, 18.989], [10.232, 4.492, 19.142], [8.959, 0.704, 22.624], [7.933, 10.285, 17.432], [1.528, 5.517, 17.228], [0.682, 9.403, 18.293], [6.517, 0.704, 22.674], [3.075, 0.257, 14.668], [3.71, 0.707, 22.622], [1.272, 4.208, 22.68], [10.337, 7.707, 21.147], [9.087, 6.154, 18.414], [2.951, 6.083, 18.59], [10.336, 4.204, 21.154], [2.389, 0.107, 17.819], [8.927, 5.957, 20.663], [8.964, 7.708, 22.616], [3.68, 5.952, 20.662], [2.421, 9.459, 22.244], [3.677, 2.459, 20.668], [5.084, 4.2, 21.154], [4.069, 5.82, 16.962], [6.201, 5.95, 20.863], [3.099, 4.282, 15.9], [4.818, 7.471, 18.986], [0.231, 0.907, 14.377], [9.98, 4.764, 14.413], [5.858, 5.75, 14.116], [6.213, 7.764, 14.964], [4.42, 4.06, 14.429], [4.626, 1.822, 14.095], [1.766, 5.176, 14.41], [4.282, 8.851, 14.395], [3.85, 6.668, 13.818], [7.569, 4.842, 18.462], [2.323, 8.022, 18.503]]}, "structure_after_r2SCAN": {"cell_angstrom": [10.5, 10.5, 28.0], "elements": "O O O O Si O Si O O O O O Si O O Si Si Si O Si Si O O O Si O Si O O Si O O O Si O O O O O Si Si O O Si O O O O O Si Si O O O O O O Si Si O Si O O O Si Si O O Si O O Si O Hf Hf O O O O O O O O O O O O Hf O O Hf Hf O O O Hf Hf O O Hf O Hf Hf O Hf Hf Hf Hf O O Hf O Hf O O O O O O O O O O Hf O O O O Hf Hf Hf Hf O O O O Hf O Hf O O Hf O O Sm Sm O O Sm O Sm O O O", "tags": "0100111100100001010001101111000100100000111011001000101111110001101011012121122222111221122212221112111211211122221211112111212221121222222121111111111111", "positions_angstrom": [[7.958, 3.794, 7.68], [6.239, 8.538, 10.034], [5.118, 6.359, 5.38], [9.864, 5.05, 6.129], [2.835, 9.791, 9.569], [0.684, 2.895, 9.721], [3.37, 3.793, 11.278], [7.031, 9.883, 12.129], [9.252, 0.925, 7.832], [0.346, 1.408, 5.698], [4.922, 4.375, 11.616], [6.62, 9.999, 7.694], [1.799, 3.466, 8.643], [5.679, 4.941, 7.469], [5.818, 0.955, 5.521], [1.009, 8.495, 11.63], [1.825, 1.175, 6.376], [6.138, 8.597, 11.666], [1.164, 7.209, 6.587], [4.845, 2.131, 6.072], [5.746, 4.946, 5.836], [6.45, 3.521, 9.713], [6.474, 2.086, 11.877], [1.703, 10.051, 6.382], [0.936, 1.412, 10.333], [4.687, 8.774, 12.233], [8.055, 6.17, 11.833], [7.411, 4.64, 11.872], [5.318, 7.782, 7.71], [0.31, 5.913, 7.161], [3.46, 8.271, 6.035], [3.401, 2.401, 12.036], [8.858, 8.914, 8.861], [5.643, 9.071, 8.643], [2.37, 9.102, 10.975], [2.117, 8.838, 8.46], [7.311, 4.863, 5.371], [4.976, 3.59, 5.32], [1.847, 2.175, 7.664], [2.095, 8.552, 6.862], [9.443, 7.504, 9.448], [0.15, 9.578, 12.499], [7.762, 0.666, 9.986], [9.296, 1.217, 6.202], [9.156, 6.044, 12.972], [3.094, 3.764, 9.622], [4.357, 10.012, 8.961], [9.771, 6.56, 8.186], [8.427, 6.605, 10.331], [6.4, 3.652, 8.153], [5.002, 7.804, 6.11], [8.697, 2.614, 5.626], [0.17, 7.821, 10.435], [8.28, 0.032, 5.653], [10.34, 0.264, 9.979], [8.856, 1.174, 12.354], [2.401, 4.989, 11.84], [8.989, 0.025, 9.126], [7.506, 0.816, 11.583], [1.445, 7.363, 12.695], [6.719, 10.214, 6.057], [3.318, 1.574, 5.798], [5.481, 2.404, 7.582], [0.865, 1.542, 11.933], [10.333, 0.654, 12.813], [8.514, 4.124, 6.184], [2.323, 0.807, 9.754], [6.064, 8.851, 5.432], [6.315, 3.61, 11.279], [6.8, 7.17, 12.229], [1.253, 4.799, 7.893], [2.185, 5.974, 13.113], [5.539, 2.545, 20.729], [7.744, 1.366, 18.389], [7.003, 2.542, 22.121], [8.75, 2.551, 17.2], [0.79, 3.08, 15.764], [0.285, 6.045, 20.732], [0.286, 9.55, 20.728], [0.288, 2.548, 20.738], [8.261, 9.558, 20.531], [3.05, 7.799, 22.488], [4.318, 9.126, 16.723], [6.912, 7.402, 17.579], [0.017, 9.867, 16.278], [5.856, 4.29, 22.551], [3.013, 9.559, 20.532], [1.258, 0.908, 15.792], [4.309, 0.728, 18.911], [3.048, 4.297, 22.498], [4.426, 7.793, 21.022], [7.008, 6.042, 22.12], [8.923, 5.043, 16.468], [0.611, 7.798, 22.54], [8.264, 2.546, 20.539], [4.42, 0.795, 21.021], [3.85, 2.584, 18.252], [5.529, -0.035, 14.775], [9.641, 0.686, 18.906], [9.67, 0.798, 21.023], [3.285, 2.352, 16.321], [6.213, 9.203, 16.149], [3.326, 9.492, 18.384], [5.861, 7.793, 22.547], [5.367, 6.086, 17.914], [7.138, 3.822, 16.58], [7.008, 9.547, 22.117], [0.039, 3.824, 17.548], [7.346, 3.789, 14.591], [5.705, 5.172, 16.182], [1.758, 6.045, 22.117], [5.535, 9.544, 20.732], [1.756, 2.546, 22.126], [8.296, 4.297, 22.495], [4.402, 4.428, 18.899], [0.604, 0.795, 22.55], [2.014, 3.712, 18.11], [6.04, 2.421, 17.623], [9.582, 7.847, 18.83], [9.544, 4.549, 19.03], [8.295, 0.794, 22.496], [7.41, 10.318, 17.338], [0.771, 5.685, 17.247], [0.075, 9.534, 18.155], [5.853, 0.795, 22.546], [2.615, 0.249, 14.562], [3.046, 0.798, 22.494], [0.607, 4.299, 22.552], [9.673, 7.798, 21.019], [8.506, 6.23, 18.252], [2.238, 6.217, 18.492], [9.672, 4.295, 21.026], [1.831, 0.258, 17.799], [8.263, 6.048, 20.535], [8.3, 7.799, 22.488], [3.015, 6.043, 20.535], [1.757, 9.55, 22.116], [3.013, 2.55, 20.54], [4.42, 4.292, 21.026], [3.383, 5.903, 16.913], [5.537, 6.041, 20.736], [2.556, 4.345, 15.787], [4.186, 7.57, 18.9], [-0.079, 1.157, 14.313], [9.538, 4.299, 14.283], [5.623, 5.612, 14.008], [5.834, 7.71, 14.884], [3.959, 3.985, 14.47], [4.262, 1.768, 14.061], [1.345, 5.177, 14.268], [3.84, 8.759, 14.235], [3.544, 6.514, 13.791], [6.971, 4.933, 18.382], [1.702, 8.166, 18.375]]}, "notes_on_the_results": {"known_limit": "Where our DFT code holds a lanthanide's 4f shell in the core, it uses pslibrary's PAW files with an added f projector. That projector was set by agreement with VASP, so a repeat in VASP isn't wholly independent. "}, "run_times": ["melt and quench of 2 cells with the learned potential PET-MAD, 64 runs (154 atoms): 2,962 to 6,970 s each on 4 vCPUs (AMD EPYC).", "r²SCAN relaxation in our DFT code, 128 runs (154 atoms): 125 to 928 s each on 16 vCPUs (AMD EPYC, Intel Xeon).", "HSE06 single point in our DFT code, 4 runs (154 atoms): 391 to 704 s each on 16 vCPUs (AMD EPYC, Intel Xeon)."]}